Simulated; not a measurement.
{"step": "Ti(CH3CH(CH3)O)2(NH2)* → Ti(CH3CH(CH3)O)(NH2)* + CH3CH(CH3)O*", "face": "TiN(100)", "about": "Part of a network of reactions for the thermal atomic layer deposition of TiN on itself. The slab was cut from the crystal at rev-vdW-DF2's lattice (a = 4.230 Å), and is 6.4 Å thick, with its lowest 50% of atoms held and N and Ti outermost. In rev-vdW-DF2 it had the lowest surface energy of 6 endings with the film's own formula, of 6 low-index faces that aren't polar, each in its smallest cell. In rev-vdW-DF2's tests of this slab with Cl, CO and an adatom, a finer k-mesh than the energies' moved an energy of adsorption by up to 0.03 eV (1.4%), a wider cell (where the site was the same) by 0.010 eV (0.5%), and more held layers by 0.12 eV (6.2%), where the percentages are of those energies' mean size. Its low work function can bring the program's warning of density in the vacuum, but 7.5 Å more vacuum moved the energies of NH₃, NH₂ and Br by under 0.001 eV (0.1% of their binding). Vibrations are taken on a rigid slab, so by the reduced mass the stretch of a bond to one of its N, other than H's, can be a quarter or more too low.", "method": "Plane-wave PAW DFT in our DFT code. rev-vdW-DF2 made the structures and vibrations, from starts that learned potentials proposed, and r²SCAN+rVV10, optB88-vdW and RPBE are single points on those structures. optB88-vdW is close kin to rev-vdW-DF2, so their agreement shows little, and RPBE has no dispersion, so it binds large fragments too weakly. A star marks what is adsorbed. Each fragment is alone in its cell on a clean face, where a film that grows is crowded and rough. Energies are electronic, with no zero-point energy unless they say so. The slab is Ti60N60, with its lowest 60 atoms held, in a cell of 1.34 nm² by 25 Å, with a dipole correction. Its k-mesh is 2×2 shifted for structures and 2×2 shifted for energies, which are extrapolated from a Gaussian smearing of 0.2 eV. Each energy had a search for lower electronic states. rev-vdW-DF2's also tested for a magnet, and the other methods have spin only where it found one. Wavenumbers are with the slab held still, so by the reduced mass the stretch of a bond to one of its atoms is too low, by up to about half where that atom is much the lighter. Reactants and products are each at their lowest found, and apart, from runs that aren't among those timed here. Atoms count as bonded within 1.22 times the sum of their covalent radii plus 0.1 Å, and hollows of different stacking aren't told apart.", "search": "The learned potential PET-MAD began 18 scans and 40 guesses with the bonds half made, and refined the lowest, which it also tried at 24 other places. Another learned potential climbed from 32 copies of the lowest tops. DFT tried 2 of the lowest paths, and a lower one may exist. Moves between sites and conformers are taken to be faster than the step. One calculator jumped between all these structures, which is the likely cause of any warning on its trajectory's energy.", "known_errors": ["Against 15 barriers of small molecules on Ru, Rh, Ir and NiAl, derived from measurements (three are those of functionals that match molecular beams, one of them RPBE), the mean absolute error was 0.41 eV (46% of the mean size) in rev-vdW-DF2, 0.50 (55%) in r²SCAN+rVV10, 0.35 (39%) in optB88-vdW and 0.16 (18%) in RPBE. On average rev-vdW-DF2 put the 7 from the gas 0.56 eV (77%) too low, the 5 splittings on the surface 0.29 eV (31%) too low and the 3 recombinations 0.28 eV (22%) too high. In rev-vdW-DF2, 29 differences between them of over 0.2 eV (0.87 on average) were 58% off, and 86% had the right sign. So rev-vdW-DF2 missed our pass mark (0.2 eV and 25%, with differences under 50% off and 85% right in sign). RPBE met it. Trends between faces are barely tested. No measured case had a halogen, a precursor or a large ligand, or was on Mo or a silicide.", "In all 26 whole reactions that were checked against tabulated enthalpies (of metal halides, carbonyls and RuO₄), all four methods put the way from the gaseous precursor to the film too far uphill, by a mean 1.6 to 1.9 eV a molecule (47% to 57% of the mean size). Their spread doesn't show this error, and how it's shared among the steps is unknown.", "A random 162 steps were searched again on PET-MAD alone, about three times as hard and from another seed. In rev-vdW-DF2 its top was over 0.1 eV lower (about 14% of a typical barrier) in 24, and that much higher in 11. Only 10 of the lower ones were converged saddles that lead to the products, and those were at most 0.5 eV lower.", "As a test of the program alone, VASP made r²SCAN+rVV10 single points on the same structures for 1099 steps of smaller fragments without spin. Its barriers differed from our DFT code's by a mean 0.004 eV (0.6% of their mean size), and by at most 0.03."], "outcome": "The top is a saddle that was converged on DFT's forces, with a negative curvature along its mode. DFT relaxations from its two sides gave the structures before and after it. Those could stop at 0.05 eV/Å, so either may be a shelf and no true minimum.", "top_above_the_reactants_eV": {"rev-vdW-DF2": 1.44, "r²SCAN+rVV10": 1.46, "optB88-vdW": 1.41, "RPBE": 1.46, "range": "0.05 eV, 3% of their mean size (0.05 eV without RPBE)"}, "reaction_energy_eV": {"rev-vdW-DF2": 0.92, "r²SCAN+rVV10": 0.91, "optB88-vdW": 0.9, "RPBE": 0.7, "range": "0.22 eV, 26% of their mean size (0.02 eV without RPBE)", "signs": "agree"}, "rates": {"about": "By transition-state theory, at kT/h over the highest in free energy of the top and the two sides, with no tunnelling, diffusion or count of equivalent paths. Where two fragments meet, a constant is per site, and is to be multiplied by both coverages. The adsorbate's atoms vibrate harmonically on a rigid slab, with imaginary modes and those under 50 cm⁻¹ raised to that, which understates the entropy of what is loosely bound.", "°C": [200, 300, 400], "forward": {"rev-vdW-DF2_zero_point_change_to_the_top_eV": -0.04, "rev-vdW-DF2_prefactor_over_the_top_at_300_°C_per_s": "7.9e+12", "log10_rate_constant_per_s": {"rev-vdW-DF2": [-2.1, 0.6, 2.4], "r²SCAN+rVV10": [-2.3, 0.4, 2.3], "optB88-vdW": [-1.7, 0.9, 2.7], "RPBE": [-2.3, 0.4, 2.3], "range": [0.6, 0.5, 0.4], "range_without_RPBE": [0.6, 0.5, 0.4]}}, "backward": {"rev-vdW-DF2_zero_point_change_to_the_top_eV": -0.01, "rev-vdW-DF2_prefactor_over_the_top_at_300_°C_per_s": "2.6e+12", "log10_rate_constant_per_s": {"rev-vdW-DF2": [7.0, 7.9, 8.6], "r²SCAN+rVV10": [6.5, 7.6, 8.3], "optB88-vdW": [7.1, 8.0, 8.7], "RPBE": [4.4, 5.8, 6.8], "range": [2.7, 2.2, 1.9], "range_without_RPBE": [0.6, 0.4, 0.4]}}}, "in_rev-vdW-DF2": {"apart": {"Ti(CH3CH(CH3)O)2(NH2)*": "Ti to 1 N and 4 Ti; O to 1 Ti (×2); N to 1 Ti", "Ti(CH3CH(CH3)O)(NH2)*": "Ti to 1 N and 4 Ti; O to 1 Ti; N to 1 Ti", "CH3CH(CH3)O*": "O to 1 Ti"}, "along_the_path": {"before": {"eV_against_the_top_on_the_structures_mesh": -1.45, "parting_Ti1–O23_Å": 1.91, "bonded": "Ti to 1 N and 4 Ti; O to 1 Ti (×2); N to 1 Ti"}, "top": {"eV_against_the_top_on_the_structures_mesh": 0.0, "parting_Ti1–O23_Å": 3.18, "bonded": "Ti to 1 N and 4 Ti; O to 1 Ti; O to 2 Ti; N to 1 Ti"}, "after": {"eV_against_the_top_on_the_structures_mesh": -0.62, "parting_Ti1–O23_Å": 4.8, "bonded": "Ti to 1 N and 4 Ti; O to 1 Ti (×2); N to 1 Ti"}}, "at_the_top": {"bonds_to_the_slab_Å": {"Ti1–N(s)": [1.87], "Ti1–Ti(s)": [2.87, 2.88, 2.93, 2.94], "O12–Ti(s)": [2.19], "O23–Ti(s)": [2.18, 2.5], "N24–Ti(s)": [2.24]}, "own_bonds_Å": {"C2–C6": 1.52, "C6–C8": 1.52, "Ti1–O12": 1.93, "C6–O12": 1.43, "C13–C17": 1.53, "C17–C19": 1.53, "C17–O23": 1.41, "Ti1–N24": 2.04}, "bader_charge_e": -0.62, "bader_charges_e": {"Ti1": 1.39, "C2": 0.02, "C6": 0.53, "C8": 0.01, "O12": -1.19, "C13": -0.0, "C17": 0.56, "C19": 0.01, "O23": -1.14, "N24": -1.3}, "work_function_eV": {"clean": 3.18, "with_it": 2.95}, "d_band_centre_of_the_bonded_atoms_when_clean_eV": 0.79, "largest_move_of_a_slab_atom_Å": 0.23, "wavenumbers_cm-1": "81i 36 48 50 63 76 83 83 131 143 150 176 192 228 230 247 268 289 297 322 358 379 408 445 459 486 520 521 557 596 674 810 829 889 894 903 912 946 954 1100 1105 1111 1116 1141 1148 1279 1293 1302 1308 1325 1337 1347 1354 1422 1424 1430 1432 1435 1440 1440 1451 1453 2717 2824 2908 2919 2922 2936 2975 2984 2985 2988 2995 3003 3006 3011 3330 3451", "structure_Å": "Ti1 0.00 0.00 1.87; C2 3.53 -1.60 3.46; H3 3.97 -2.35 4.14; H4 3.53 -0.62 3.97; H5 4.17 -1.53 2.57; C6 2.11 -2.00 3.07; H7 2.15 -2.99 2.56; C8 1.18 -2.10 4.27; H9 1.54 -2.86 4.99; H10 0.17 -2.39 3.95; H11 1.13 -1.13 4.80; O12 1.58 -1.06 2.14; C13 1.83 2.20 3.78; H14 2.60 2.40 4.55; H15 0.87 2.00 4.30; H16 2.13 1.31 3.22; C17 1.67 3.39 2.82; H18 2.66 3.55 2.33; C19 1.30 4.67 3.56; H20 0.31 4.55 4.05; H21 2.04 4.93 4.33; H22 1.23 5.51 2.85; O23 0.69 3.10 1.85; N24 -1.70 1.08 2.20; H25 -2.54 0.73 2.66; H26 -1.50 2.03 2.53; Ti(s) -1.18 -1.87 -0.08; Ti(s) 1.85 -1.10 -0.03; Ti(s) -1.93 1.14 -0.02; Ti(s) 1.07 1.95 0.03; N(s) -0.03 0.03 -0.01; Ti(s) 0.33 4.69 -0.05"}}, "notes": ["Whatever has over nine atoms other than H is in a wider cell than the rest. Each energy is taken against its own cell's clean slab."], "run_times": ["a search for a fragment's poses with the learned potential PET-MAD (146 atoms): 1,172 s on 16 vCPUs (AMD EPYC).", "a search for a step's saddles with the learned potential PET-MAD (146 atoms): 2,934 s on 16 vCPUs (AMD EPYC).", "rev-vdW-DF2 search for a saddle and its ends in our DFT code, with the learned potential PET-MAD choosing the steps (146 atoms): 956 s on 16 vCPUs (AMD EPYC).", "rev-vdW-DF2 relaxation of a slab in our DFT code (120 atoms): 53 s on 16 vCPUs (AMD EPYC).", "rev-vdW-DF2 single point on a slab in our DFT code, with a search for lower electronic states, 3 runs (120 to 146 atoms): 85 to 949 s each on 16 vCPUs (AMD EPYC, Intel Xeon).", "r²SCAN+rVV10 single point on a slab in our DFT code, with a search for lower electronic states, 2 runs (120 to 146 atoms): 297 to 383 s each on 16 vCPUs (AMD EPYC, Intel Xeon).", "optB88-vdW single point on a slab in our DFT code, with a search for lower electronic states, 2 runs (120 to 146 atoms): 63 s each on 16 vCPUs (AMD EPYC).", "RPBE single point on a slab in our DFT code, with a search for lower electronic states, 2 runs (120 to 146 atoms): 45 to 49 s each on 16 vCPUs (Intel Xeon).", "searches for saddles and their ends with a learned potential, and not DFT (146 atoms): 34 s on one shared H100.", "rev-vdW-DF2 force constants of an adsorbate by finite differences in our DFT code, 5 runs (146 atoms): 842 to 1,304 s each on 16 vCPUs (AMD EPYC, Intel Xeon)."]}